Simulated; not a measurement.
{"formula": "Sn2P", "space_group": "Cmcm", "property": "relaxed structure and formation energy", "method": {"name": "r²SCAN", "program": "dft", "known_error": "On compounds other than oxides and halides in our tests, it missed measured formation enthalpies by 0.06 eV per atom and volumes by 1.6% on average. Its competing phases and elements may have used any of our builds. Put on one zero, their energies agreed within 0.13 meV per atom in nine of ten, but about one magnetic run in fifty ended in another state."}, "notes": ["A learned potential took the relaxation's first steps, and DFT finished it. No distortion of lower symmetry was looked for, except any that an order of spins or orbitals brings, so the crystal may be unstable against one.", "The values with spin–orbit coupling rest on a further run, with no atom moved. All the others leave it out.", "The hull is built from a list of measured and predicted phases of these elements, in the same method. Most of those were relaxed by a learned potential and then loosely by DFT, which in a few left the potential's cell as it was.", "The states at the Fermi level are averaged over about 0.1 eV.", "A label such as Sn1 counts that element's sites, in the structure's order.", "The formation energy is relative to grey Sn and black P (measured enthalpies usually start from red P or else from white P, which lies higher).", "Our list of phases has no other structure of this formula, so none was compared.", "r²SCAN puts grey tin, the reference for Sn, about 0.1 eV per atom too far below white tin, the metal (against the real difference in Mehl et al., arXiv:2010.07168). So a metal's formation energy can be about 0.1 eV too high for each Sn atom, as our fit to measured intermetallics also finds, with a wide scatter. That changes its energy above the hull only where elemental Sn is a competing phase."], "values": {"formation_energy_eV_per_atom": 0.07, "energy_above_hull_meV_per_atom": 105, "cohesive_energy_eV_per_atom": 3.23, "band_gap_eV": 0.0, "states_at_fermi_level_per_eV_per_atom": 0.31, "unenhanced_sommerfeld_coefficient_mJ_per_K2_per_mol_of_atoms": 0.72, "density_g_per_cm3": 6.13, "volume_Å3_per_atom": 24.22, "magnetic_order": "none", "formation_energy_with_spin_orbit_eV_per_atom": 0.076, "band_gap_with_spin_orbit_eV": 0.0, "states_at_fermi_level_with_spin_orbit_per_eV_per_atom": 0.31, "dimensions_of_bonding": 3, "is_polar": false, "nearest_neighbours_Å": {"Sn–P": 2.72}, "neighbours": {"Sn1": "2 P at 2.73 Å and 4 Sn (2 at 2.99 and 2 at 3.23 Å)", "Sn2": "4 P (2 at 2.72 and 2 at 2.93 Å) and 2 Sn at 3.23 Å [SnP₄, with angles of 90 and 179°]", "P": "6 Sn (2 at 2.72, 2 at 2.73 and 2 at 2.93 Å) [PSn₆ octahedron]"}, "lowest_mixture_of_other_formulas": [{"formula": "SnP", "space_group": "P-3", "share_of_atoms": 0.667, "formation_energy_eV_per_atom": -0.053, "structure_is_from": "our own calculations"}, {"formula": "Sn", "share_of_atoms": 0.333}], "energy_above_that_mixture_meV_per_atom": 105}, "structure": {"cell": {"a": 3.857, "b": 12.878, "c": 5.853}, "sites": [["Sn", "4c", 0, 0.0247, 0.25], ["Sn", "4c", 0, 0.3239, 0.25], ["P", "4c", 0, 0.6745, 0.25]], "relaxed_in": "r²SCAN", "before_relaxation": {"source": "a calculated one from the Alexandria database", "space_group": "Cmcm", "cell": {"a": 3.857, "b": 13.048, "c": 5.865}, "sites": [["Sn", "4c", 0, 0.0274, 0.25], ["Sn", "4c", 0, 0.3255, 0.25], ["P", "4c", 0, 0.6752, 0.25]]}}, "notes_on_the_results": {"notes": ["Through its 2 P, Sn1 shares an edge with 1 Sn, and corners with 8 Sn (Sn–P–Sn 90 to 180°). Through its 4 P, Sn2 shares edges with 5 Sn, and corners with 10 Sn (Sn–P–Sn 90 to 180°).", "The relaxed crystal is itself among the listed phases, one from Alexandria.", "No moments survive from a start with parallel spins."]}, "run_times": {"relaxation_and_ground_state": ["The learned potential PET-MAD, first guess at the structure, which DFT may not use (6 atoms): 18 s on 4 vCPUs (AMD EPYC).", "r²SCAN single point, 4 runs (6 atoms): from 9 s (216 k-points, light settings) to 14 s (648 k-points) on 4 vCPUs (AMD EPYC), summing to 43 s.", "r²SCAN relaxation, 2 runs (6 atoms, 6 steps): 10 s (320 k-points) and 10 s (648 k-points) on 16 vCPUs (AMD EPYC).", "r²SCAN single point with band energies (6 atoms, 320 k-points, bands at 256 k-points): 7 s on 16 vCPUs (AMD EPYC).", "r²SCAN single point with density of states (6 atoms, 144 k-points, 1,152-point k-mesh for the density of states): 10 s on 4 vCPUs (AMD EPYC).", "r²SCAN+SOC single point with density of states (6 atoms, 144 k-points, 1,152-point k-mesh for the density of states): 12 s on 16 vCPUs (AMD EPYC).", "Together these used 15 vCPU-minutes."]}}